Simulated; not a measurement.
{"property": "capture of carriers at a defect's level", "host": "SiGe, ordered as zinc blende (the real alloy is random)", "formula": "SiGe", "space_group": "F-43m", "defect": "Ga on a site of Si next to a vacancy of Si", "symbol": "Ga_Si–v_Si", "level": "(0/-1)", "series": ["Capture at the levels of Ga_Si–v_Si in SiGe, ordered as zinc blende (the real alloy is random)", "Capture at the (0/-1) level of Ga_Si in SiGe, ordered as zinc blende (the real alloy is random), alone and with a neighbouring defect", "Capture at the (0/-1) level of v_Si in SiGe, ordered as zinc blende (the real alloy is random), alone and with a neighbouring defect"], "method": "Every value is calculated by DFT, and not measured, in our plane-wave PAW DFT code. Each is under its method's name: the screened hybrid HSE06; DD-r²SCAN, which is r²SCAN with a share of 1/ε∞ = 0.081 of unscreened exact exchange; the middle-range hybrid HISS; or plain r²SCAN, whose gap is too narrow. The cell has 216 sites, on r²SCAN's lattice, with a shifted 2×2×2 k-mesh and smooth cutoffs centred on 360 eV (HSE06 and HISS) and 390 eV (DD-r²SCAN and r²SCAN). The defect's runs and the band edges take large frozen cores for Ge. Each charge's start came from a search of many sites, shapes and spins in r²SCAN and HSE06, on an earlier build. HSE06 relaxed those starts. To find two states that a downhill path joins, one charge's structure is then given the other charge and relaxed. Each method relaxed both states at those spins, and followed each along the line through the minima, with closed shells kept unpolarised. Lower electronic states were searched for at both minima's structures, and not at the other points. The points take a looser SCF tolerance than the default, which moved a test's energy by under 0.2 meV. Where the carrier leaves its orbital on the defect, the difference of the two curves is extended as a straight line. Levels have Kumagai and Oba's correction (Phys. Rev. B 89, 195205), and count from that method's own band edges. Cross-sections follow Alkauskas, Yan and Van de Walle (Phys. Rev. B 90, 075202), on each method's anharmonic curves. All take HSE06's electron–phonon coupling with the bands within 26 meV of the edge, uncorrected for the cell's charge, and a point charge's Sommerfeld factor at HSE06's harmonic mean mass. That analysis is by our own code. There is no spin–orbit coupling, dispersion term, vibrational entropy or narrowing of the gap by vibrations.", "lab_check": {"result": "This kind missed most of the marks that were set before it was compared with measurements. Only its levels passed. The figures are HSE06's, mostly for Si, Ge and GaN, and no gate oxide or silicon nitride was checked.", "levels": "Passed in HSE06 and DD-r²SCAN, and missed in the other two. 55 of 57 were found, and missed by 0.13 eV on average (10% of the gap), and by up to 0.67. DD-r²SCAN's missed by 0.13, HISS's by 0.18 and r²SCAN's by 0.28. Differences within a host missed by 0.14 eV, which is 90% of their mean size, though those over 0.2 eV had the right sign in 93% of pairs. The only three in oxides (Ga₂O₃ and ZnO) were all about 0.4 eV too shallow (34 to 71% of their depth). HSE06's gaps of GaN and AlN are 8% too narrow, and the other hybrids' 5 to 16% too wide. Oxides' gaps may be further off.", "relaxation_energies": "Missed. 20 were too large by 0.17 eV on average (53% of the measured mean), as an offset and not a factor, and the other hybrids' were larger still. In GaN about 0.07 eV of that comes from how the measured ones are defined. Changes within a host were good to 28%, and those over 0.1 eV had the right sign in 96% of pairs. Ten phonon energies were 37% too low, largely as they leave out the ions beyond the cell.", "light": "Missed. All 16 energies were too low, by 0.45 eV on average (17%; DD-r²SCAN's missed by 12% and HISS's by 11%) and by up to 1.3 in ZnO, though changes over 0.2 eV within a host all had the right sign. Ten widths in GaN were within 11% on average, but their order was unreliable.", "cross_sections": "Missed badly. 30 of 44 got a value. The 16 that release under three times their relaxation energy were off by a median factor of 10, and by up to 10⁵. The other 14 were off by a median factor of about 6,000, and by up to 10¹⁰ or more, nearly all too low, as were all 7 at attractive centres.", "barriers": "Missed. The cross-sections' own had a value for only 11, which missed by 0.02 eV on average, or as much as their size. Of the 16 classical barriers on the curves, 8 were under 0.1 eV, and the rest were 0.12 to 2.3 eV. So a high barrier or a small cross-section here doesn't show that the real capture is slow."}, "known_error": "A random sample, of 69 levels of 25 defects, was repeated in HSE06 in a cell about twice as large, at one k-point. In gaps over 2 eV the levels moved by 0.3% of the gap on average, the relaxation energies by 1.5% of their mean and the barriers by 5% of theirs. In narrower gaps those were 1.3%, 7% and 27%, the last mostly in a few cases. Cross-sections typically moved under twofold, but at worst by over 10⁵ (in Ge). By the later, fuller set of those repeats, about one in nine distances between the minima, and one in seven Huang–Rhys factors, moved by 10% or more. Searching 26 crossings in all coordinates changed their barriers by about 20% of their mean, and lowered 5 by over 0.1 eV. In a small cell, VASP's HSE06 repeated 172 sums of the two relaxation energies to 0.3% of their mean in the wider gaps, and to 0.5% in the narrower. In one more it ended in another electronic state, and was 55% higher. A barrier that rests on an extended curve is rough. Searching 61 defects again, with three times the random moves, found a lower state at 7 of their 183 stable charges (4%).", "definitions": "Q is the mass-weighted distance along the straight line from the higher charge's minimum (x = 0) to the lower's (x = 1). A charge's relaxation energy is its energy at the other's structure above its own minimum. Its phonon energy is from the cell's curvature along Q about that minimum, and its Huang–Rhys factor counts the phonons in its relaxation. A barrier on the curves is the least classical energy at which the two states meet, with the carrier at its band's edge. Tunnelling or a crossing off the line can make a real activation energy far lower, and a repulsive centre's field adds to it. Marcus's is (released − λ)²/4λ, for the mean relaxation energy λ, where the two are within twofold. A capture is inverted if it releases more than the final charge's relaxation energy. Light's energies are vertical ones, between the level and that band's edge. They're given where they lie in the gap and both charges keep the carrier on the defect, and don't show that it glows. A width is at half height, for a Gaussian. It takes one vibration along the line for all those in the cell, and so is narrower than they would give wherever soft and stiff ones both take part. A cross-section is for direct capture by many phonons alone, into one final structure, and is the coefficient over √(3kT/m), with the density-of-states mass. It leaves out capture through excited or hydrogen-like states, other vibrations, Auger capture and light, so a real one can be far larger. The carrier is taken to be in its band, though many oxides trap holes by themselves. A host's atom between the sites, with an empty site beside it, has sometimes just swung aside by about 1 Å, with its bonds whole. A small v is a vacancy.", "notes_with_values_in_HSE06_unless_they_name_another_method": ["Some of these results are doubtful; see the notes after them."], "band_gap_eV": {"HSE06": 1.09, "DD-r²SCAN": 1.1, "HISS": 1.35, "r²SCAN": 0.77}, "level_above_valence_band_eV": {"HSE06": 0.28, "DD-r²SCAN": 0.23, "HISS": 0.43, "r²SCAN": 0.16}, "distance_between_the_minima_u½Å": {"HSE06": 2.78, "DD-r²SCAN": 2.28, "HISS": 7.24, "r²SCAN": 1.6}, "longest_move_of_an_atom_Å": {"HSE06": 0.27, "DD-r²SCAN": 0.2, "HISS": 0.64, "r²SCAN": 0.07}, "states": [{"charge": 0, "net_spin_μB": 1, "structure_in_HSE06": "One Ga lies on a 4-fold site of Si, with 4 Ge at 2.43 to 2.58 Å. A 4-fold site of Si is empty, 3.69 Å from the Ga.", "relaxation_energy_eV": {"HSE06": 0.07, "HISS": 0.17, "r²SCAN": 0.03}, "phonon_energy_meV": {"HSE06": 11, "DD-r²SCAN": 11, "HISS": 9, "r²SCAN": 10}, "Huang_Rhys_factor": {"HSE06": 6.0, "DD-r²SCAN": 3.7, "HISS": 19.0, "r²SCAN": 3.0}}, {"charge": -1, "net_spin_μB": 0, "structure_in_HSE06": "One Ga lies on a 4-fold site of Si, with 4 Ge at 2.43 to 2.58 Å. A 4-fold site of Si is empty, 3.65 Å from the Ga.", "relaxation_energy_eV": {"HSE06": 0.14, "DD-r²SCAN": 0.11, "HISS": 0.26, "r²SCAN": 0.03}, "phonon_energy_meV": {"HSE06": 12, "DD-r²SCAN": 13, "HISS": 10, "r²SCAN": 10}, "Huang_Rhys_factor": {"HSE06": 11.0, "DD-r²SCAN": 8.1, "HISS": 27.0, "r²SCAN": 3.4}}], "electron_capture": {"reaction": "Ga_Si–v_Si(0) + e⁻ → Ga_Si–v_Si(-1)", "centre": "neutral", "energy_released_eV": {"HSE06": 0.82, "DD-r²SCAN": 0.87, "HISS": 0.92, "r²SCAN": 0.62}, "barrier_rests_on_an_extended_curve_in": "HISS and r²SCAN", "barrier_on_the_curves_eV": {"HSE06": "not found, as the level stops moving", "DD-r²SCAN": "not found, as the level stops moving", "HISS": 1.65, "r²SCAN": 2.28}, "emitted_light_eV": {"HSE06": 0.68, "DD-r²SCAN": 0.76, "HISS": 0.66, "r²SCAN": 0.58}, "its_width_at_0_K_eV": {"HSE06": 0.1, "DD-r²SCAN": 0.09, "HISS": 0.08, "r²SCAN": 0.04}, "absorbed_light_that_frees_the_carrier_eV": {"HSE06": 0.88, "DD-r²SCAN": 0.91, "HISS": 1.09, "r²SCAN": 0.65}, "direct_multiphonon_cross_section_at_300_K_cm²": {"r²SCAN": "under 1e-24"}, "in_HSE06": {"coupling_eV_per_u½Å": 0.014, "coupling_taken_at": "Ga_Si–v_Si(0)", "Sommerfeld_factor_at_300_K": 1.0}}, "hole_capture": {"reaction": "Ga_Si–v_Si(-1) + h⁺ → Ga_Si–v_Si(0)", "centre": "attractive", "energy_released_eV": {"HSE06": 0.28, "DD-r²SCAN": 0.23, "HISS": 0.43, "r²SCAN": 0.16}, "barrier_rests_on_an_extended_curve_in": "HSE06 and r²SCAN", "barrier_on_the_curves_eV": {"HSE06": "0.5 to 1.1, by where the extension begins", "DD-r²SCAN": "not found, as the level stops moving", "HISS": "not found, as the level stops moving", "r²SCAN": 0.13}, "emitted_light_eV": {"HSE06": 0.21, "DD-r²SCAN": 0.19, "HISS": 0.27, "r²SCAN": 0.13}, "its_width_at_0_K_eV": {"HSE06": 0.03, "DD-r²SCAN": 0.03, "HISS": 0.03, "r²SCAN": 0.04}, "absorbed_light_that_frees_the_carrier_eV": {"HSE06": 0.41, "DD-r²SCAN": 0.34, "HISS": 0.69, "r²SCAN": 0.19}, "doubts_on_the_cross_section": "An attractive centre often captures much faster through its hydrogen-like states.", "direct_multiphonon_cross_section_at_300_K_cm²": {"r²SCAN": 1.5e-14}, "in_HSE06": {"coupling_eV_per_u½Å": 0.021, "coupling_taken_at": "Ga_Si–v_Si(0)", "Sommerfeld_factor_at_300_K": 5.4}}, "agreement_between_methods": {"the_level_lies": {"in the gap's lower half": "HSE06, DD-r²SCAN, HISS and r²SCAN"}, "the_electron's_capture_is": {"inverted": "HSE06, DD-r²SCAN, HISS and r²SCAN"}, "the_hole's_capture_is": {"inverted": "HSE06, DD-r²SCAN, HISS and r²SCAN"}, "range_of_λ_among_the_hybrids_as_percent_of_its_mean": 107}, "atoms_in_HSE06": {"orbital_that_takes_the_carrier": "By Löwdin's projections at x = 0.5 and one k-point, which can make like atoms differ, it has 37% on Ge7 (mostly p), and 17% on the half of the atoms that is furthest from the defect.", "bonds_and_near_distances_that_change_most_Å_from_0_to_-1": ["Ge3–Ge7 4.081 → 3.794", "Ge2–Ge7 3.931 → 3.718", "Ge7–Ge1 3.816 → 3.633", "Si5–Ge7 2.385 → 2.418", "Ge8–Si2 2.425 → 2.397", "Ge9–Si4 2.434 → 2.408", "Ge2–Si1 2.520 → 2.540", "Si3–Ge1 2.449 → 2.434", "Ge7–Si2 2.378 → 2.394"], "shortest_distances_between_a_vacancy's_neighbours_Å": ["Ge–Ge 3.03 → 2.95 (3.92 in the perfect crystal)", "Ge–Ge 3.64 → 3.63 (3.92 in the perfect crystal)", "Ge–Ge 3.82 → 3.63 (3.92 in the perfect crystal)", "Ge–Ge 3.74 → 3.72 (3.92 in the perfect crystal)", "Ge–Ge 3.93 → 3.72 (3.92 in the perfect crystal)", "Ge–Ge 4.08 → 3.79 (3.92 in the perfect crystal)"], "columns": "atom | place at x = 0, in Å from the defect's middle | move to x = 1, in Å | moments at x = 0 and 1, in μB", "nearest_atoms": ["Ga1 | 1.31 -0.01 -1.30 | -0.04 0.01 0.02 | 0.00 0.00", "Ge1 | -0.29 1.30 0.24 | 0.00 0.04 0.04 | 0.05 0.00", "Ge2 | -2.42 1.38 2.39 | 0.04 0.02 -0.02 | 0.04 0.00", "Ge3 | 0.07 -1.40 2.66 | -0.03 -0.01 -0.03 | 0.40 0.37", "Ge4 | 2.85 -1.39 -0.04 | -0.01 0.00 0.00 | 0.00 0.00", "Ge5 | 0.05 -1.37 -2.87 | -0.02 -0.02 0.03 | 0.00 0.00", "Ge6 | 2.76 1.40 -2.77 | -0.02 -0.01 0.02 | 0.00 0.00", "Ge7 | -2.81 -1.52 -0.23 | 0.17 0.11 0.18 | 0.00 -0.37", "Si1 | -3.91 0.04 3.91 | 0.02 0.00 -0.03 | 0.00 0.00", "Si2 | -1.26 -2.80 -1.50 | -0.06 0.00 0.02 | 0.00 -0.04", "Si3 | 1.37 2.75 1.33 | 0.01 0.03 0.00 | 0.01 -0.02", "Si4 | -4.08 -2.78 1.34 | 0.01 0.00 -0.05 | 0.00 -0.04", "Si5 | -4.09 0.06 -1.48 | 0.05 -0.06 0.05 | 0.00 -0.03", "Ge8 | -2.73 -4.17 -2.87 | 0.01 -0.01 0.01 | 0.00 -0.03", "Ge9 | -5.47 -4.16 -0.10 | 0.00 -0.01 0.01 | 0.00 -0.03"]}, "curves_in_HSE06": {"columns": "x | Q in u½Å | the cell's energy in eV above its own minimum, of Ga_Si–v_Si(0) | of Ga_Si–v_Si(-1). Brackets mark a point that the curve leaves out, as one charge's electrons are changing their state there or before it, and a dash one that wasn't obtained.", "points": ["-3.69 | -10.25 | 2.589 | –", "-2.80 | -7.79 | 1.413 | (1.686)", "-1.98 | -5.51 | 0.644 | (1.059)", "-1.10 | -3.07 | 0.174 | (0.568)", "0.00 | 0.00 | 0.000 | 0.137", "0.25 | 0.70 | 0.006 | 0.078", "0.50 | 1.39 | 0.024 | 0.035", "0.75 | 2.09 | 0.045 | 0.009", "1.00 | 2.78 | 0.066 | 0.000", "2.02 | 5.61 | 0.248 | 0.119", "3.12 | 8.68 | (0.706) | 0.492", "4.23 | 11.76 | – | 1.295", "5.33 | 14.83 | – | 2.404"]}, "host_crystal": {"primitive_cell_Å": ["2.7734 -2.7734 0.0000", "-2.7734 0.0000 -2.7734", "2.7734 2.7734 0.0000"], "supercell_matrix": [[3, 6, 3], [3, 0, 3], [3, 0, -3]], "nearest_image_Å": 16.6, "means_over_directions_in_HSE06": {"optical_permittivity": 12.37, "static_permittivity": 12.4}, "masses_of_one_band_and_valley_in_HSE06": {"electron": {"density_of_states": 0.33, "harmonic_mean": 0.26}, "hole": {"density_of_states": 0.46, "harmonic_mean": 0.16}}}, "notes_on_the_results": {"notes_with_values_in_HSE06_unless_they_name_another_method": ["The search for starts, in HSE06 or r²SCAN, met a state well under its own lowest Ga_Si–v_Si(-1), at this charge or another, in which the host had rearranged further or another defect had formed. That state wasn't taken as a start.", "In the search for starts Ga_Si–v_Si(-1) had another spin within 0.1 eV, so its spin is undecided.", "Ga_Si–v_Si(-1) has opposed moments, and may be a broken-symmetry stand-in for its true spin state.", "In HSE06 and DD-r²SCAN the level stops moving along the line before it reaches the conduction band. An excited state, which an extended curve may follow, or other motions could still take it there, so this doesn't show that electrons are captured slowly.", "In DD-r²SCAN and HISS the level stops moving along the line before it reaches the valence band. An excited state, which an extended curve may follow, or other motions could still take it there, so this doesn't show that holes are captured slowly.", "In HISS an atom ended over 0.25 Å from its start, so the values are for another structure than HSE06's.", "In HISS an atom moves by over 0.6 Å, so one straight vibration describes the change only roughly."]}, "run_times": ["HSE06 relaxation and search for lower electronic states in our DFT code, 3 runs (215 atoms): 42 to 46 s each on one H200.", "HSE06 in our DFT code: both charges' relaxations, the points of both curves, and the searches for lower electronic states (215 atoms): 421 s on one H200.", "HSE06 relaxation of the perfect supercell, and band edges in the primitive cell, in our DFT code (216 atoms): 20 s on one H200.", "HSE06 electron–phonon couplings with the band edges in our DFT code (215 atoms): 339 s on one H200.", "DD-r²SCAN in our DFT code: both charges' relaxations, the points of both curves, and the searches for lower electronic states (215 atoms): 750 s on one H200.", "DD-r²SCAN relaxation of the perfect supercell, and band edges in the primitive cell, in our DFT code (216 atoms): 28 s on one H200.", "HISS in our DFT code: both charges' relaxations, the points of both curves, and the searches for lower electronic states (215 atoms): 581 s on one H200.", "HISS relaxation of the perfect supercell, and band edges in the primitive cell, in our DFT code (216 atoms): 24 s on one H200.", "r²SCAN in our DFT code: both charges' relaxations, the points of both curves, and the searches for lower electronic states (215 atoms): 3,152 s on 32 vCPUs (AMD EPYC).", "r²SCAN relaxation of the perfect supercell, and band edges in the primitive cell, in our DFT code (216 atoms): 45 s on 32 vCPUs (AMD EPYC)."]}